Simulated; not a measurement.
{"material": "A free film of tetragonal (P4₂/nmc) ZrO2 with (100) faces, 8 layers of cations thick, at its crystal's own lattice, with 1 × (O added as a peroxide) on each face of the cell", "series": ["A free film of tetragonal (P4₂/nmc) ZrO2 with (100) faces, 8 layers of cations thick, at its crystal's own lattice, with both faces ended alike. What changes is the ending.", "A free film of a compound in the phase tetragonal (P4₂/nmc) with (100) faces, 8 layers of cations thick, at its crystal's own lattice, with 1 × (O added as a peroxide) on each face of the cell. What changes is the compound.", "A free film of ZrO2 with faces that come from the fluorite cube's {110}, 8 layers of cations thick, at its crystal's own lattice, with 1 × (O added as a peroxide) on each face of the cell. What changes is the phase and its face.", "A free film of tetragonal (P4₂/nmc) ZrO2 with (100) faces, 8 layers of cations thick, at its crystal's own lattice, with n × (O added as a peroxide) on each face of the cell. What changes is the number n."], "method": "Plane-wave PAW DFT in VASP 6.6.1, with static nuclei and a 600 eV cutoff, on a neutral periodic film of Zr16O34 with 14 Å of vacuum and a dipole correction. It was cut from the crystal's r²SCAN+rVV10 structure (indexed on a cell of 3.595, 3.595 and 5.204 Å at 90.0°, 90.0° and 90.0°), with a face of 5.204 × 7.189 Å at 90.0°. Energies are on a 2×1 k-mesh that is shifted off Γ. Levels are on a 2×2 one with Γ, which can miss a band's edge, and so are HSE06's energies, as differences from r²SCAN+rVV10's. One-shot HSE06 is HSE06's energy and levels on r²SCAN+rVV10's orbitals, without self-consistency. There is no vibrational energy, substrate or electrode. The learned potential PET-MAD, with an electrostatic term of ours, relaxed 369 arrangements of a face on 1 cut of the crystal, with the inside held, and then 67 whole films. With its steps, r²SCAN+rVV10 relaxed 3 structures, and this is the lowest that keeps the phase. The others ended -1.04 and -1.04 eV from it. One that only DFT keeps may have little or no barrier against leaving its phase. No larger cell was searched, and no other phase unless the film fell into it. Every atom was free, with no symmetry. The other functionals' values are single points on that structure and on its crystal's. By our own marks, a film keeps its phase if at most a twentieth of its middle layers' bonds break, as few are new, and as vectors they lie within 0.3 Å of the crystal's on average, and keep 40% of the differences between their lengths. A bond that moves by over 1.2 Å counts as broken.", "known_errors": ["We have no measured energy for this sort of ending.", "The crystals' ionisation energies in HSE06, one-shot or self-consistent, against 9 from photoemission on oxides and GaN: 7% off on average (our mark is 10%), and 3 are too large in size; the changes between them are 71% off (mark 50%), and 24 of 27 go the right way. This missed our marks.", "A search with twice the effort, from another seed, found a lower form, by over 0.02 J/m², in 3 of 34 films with an ending or moved ions that keep their phase. The largest gain was 0.09 J/m², or 8% of their mean surface energy.", "The records give the forms so found, but a film with no such start may have missed as much.", "In PBEsol, Quantum ESPRESSO's energies for each area differ from VASP's by 1.1% on average, in 82 of our bare films.", "On average over the 319 of our bare ZrO2 films that had both, one-shot HSE06 differs from self-consistent HSE06 by 0.2% in the energy for each area, +0.05 eV (+0.6%) in the ionisation energy and +0.12 eV (+2.4%) in the gap."], "doubts": ["Some of these results are doubtful; see the notes after them."], "thickness_at_the_crystal's_density_nm": 1.44, "r²SCAN+rVV10_phase": "Of the 96 bonds that its middle has as cut, it has broken 2, and it has made 0 new. As vectors they lie 0.23 Å from the crystal's, and have 72% of the differences between their lengths. The coordination there is 6.9. So it keeps its phase. It is only metastable, as another film that was found lies 1.04 eV a cell (65 meV per cation) lower in r²SCAN+rVV10, at the same lattice. Of the 96 bonds that that one's middle has as cut, it has broken 12, and it has made 0 new. As vectors they lie 0.38 Å from the crystal's, and have 125% of the differences between their lengths. The coordination there is 6.3. So it has left its phase, as it was cut. Of the compound's crystals that we calculated, each turned and strained to fit, the nearest to its middle is tetragonal (P4₂/nmc), with the atoms a root-mean-square 0.22 Å off, and the next is cubic P-43m (the rhombohedral R3m phase before any strain), at 0.29 Å. That is no close fit.", "energies": {"about": "The film's energy over that of its crystal and the gases, for the area of its two faces, so it's their mean. The cell takes up 1 O2, as free molecules at 0 K.", "surface_energy_J_per_m2": {"r²SCAN+rVV10": 1.833, "r²SCAN": 1.645, "PBEsol": 1.456, "LDA": 1.554, "one-shot HSE06": 1.602, "HSE06": 1.595, "spread_as_percent_of_the_main_value": 21}, "the_compound's_usual_phase": "monoclinic (P2₁/c)", "the_film's_energy_over_that_phase's_crystal_and_the_gases_meV_per_cation": {"r²SCAN+rVV10": 595.8, "r²SCAN": 559.9, "PBEsol": 503.6, "LDA": 508.3, "one-shot HSE06": 564.2, "HSE06": 561.0}, "its_own_crystal's_part_of_that_meV_per_cation": {"r²SCAN+rVV10": 60.9, "r²SCAN": 79.8, "PBEsol": 78.7, "LDA": 54.7, "one-shot HSE06": 96.6, "HSE06": 95.3}, "coverage": "2.67 × (O added as a peroxide) per nm²", "energy_of_the_change_from_the_bare_film_eV": {"for": "each (O added as a peroxide)", "r²SCAN+rVV10": 0.585, "r²SCAN": 0.777, "PBEsol": 0.613, "LDA": 0.217, "one-shot HSE06": 1.021, "HSE06": 1.008, "methods_agree_on_the_sign": "yes"}}, "r²SCAN+rVV10_stress": {"about": "The film's stress beyond its crystal's, as the mean of its two faces. It's positive where a face would shrink, and x is along the cell's first axis.", "surface_stress_N_per_m": {"xx": -0.21, "yy": 4.58, "xy": -0.07}}, "levels_eV": {"the_top's_vacuum_over_the_bottom's": {"r²SCAN+rVV10": 0.0, "r²SCAN": 0.0, "PBEsol": 0.0, "LDA": 0.0, "HSE06": 0.0}, "about_the_edges": "Against the vacuum beside each face. The film's own edges are its last filled and first empty levels, wherever in the film they lie. The crystal's edges are those of the bulk, placed by the mean potential at the middle layers' cations, so they leave out surface states and confinement.", "the_film's_own_edges": {"r²SCAN+rVV10": {"top": {"ionisation_energy": 6.24, "electron_affinity": 2.6}, "bottom": {"ionisation_energy": 6.24, "electron_affinity": 2.61}, "gap": 3.63}, "one-shot HSE06": {"top": {"ionisation_energy": 7.1, "electron_affinity": 2.16}, "bottom": {"ionisation_energy": 7.1, "electron_affinity": 2.16}, "gap": 4.94}, "HSE06": {"top": {"ionisation_energy": 7.05, "electron_affinity": 2.22}, "bottom": {"ionisation_energy": 7.06, "electron_affinity": 2.22}, "gap": 4.84}}, "the_crystal's_edges": {"r²SCAN+rVV10": {"top": {"ionisation_energy": 6.95, "electron_affinity": 2.37}, "bottom": {"ionisation_energy": 6.95, "electron_affinity": 2.37}, "gap": 4.58}, "one-shot HSE06": {"top": {"ionisation_energy": 7.67, "electron_affinity": 1.88}, "bottom": {"ionisation_energy": 7.67, "electron_affinity": 1.89}, "gap": 5.79}, "HSE06": {"top": {"ionisation_energy": 7.65, "electron_affinity": 1.96}, "bottom": {"ionisation_energy": 7.65, "electron_affinity": 1.96}, "gap": 5.69}}, "a_triplet's_energy_over_this_state_in_r²SCAN+rVV10": "about 3.9. "}, "r²SCAN+rVV10_structure": {"about": "Coordinations are Hoppe's effective ones, with their weighted bond lengths. An anion's charge is Bader's, with its hydrogens'. A face's anions are those down to 1.2 Å under its outer layer of cations.", "space_group_within_0.05_A": "P-1", "its_cut_leaves_two_like_faces": true, "the_crystal": {"coordination": 6.7, "bond_A": 2.156, "bader_charge_e": 2.69, "anions": ["8 O on 4 cations at 2.23 Å, -1.34 e"]}, "layers_of_cations_from_the_top": {"coordination": [5.7, 7.2, 7.0, 6.8, 6.8, 7.0, 7.2, 5.7], "bond_A": [2.106, 2.177, 2.171, 2.164, 2.164, 2.171, 2.177, 2.106], "bader_charge_e": [2.61, 2.66, 2.69, 2.69, 2.69, 2.69, 2.66, 2.61]}, "spacings_between_them_A": [1.459, 1.994, 1.723, 1.857, 1.723, 1.993, 1.46], "their_changes_from_the_crystal's_percent": [-18.8, 10.9, -4.2, 3.3, -4.1, 10.9, -18.8], "each_face's_anions_and_any_foreign_ones_inside": {"top": ["1 O on 2 cations at 2.00 Å, -1.25 e", "2 O on 3 cations at 2.12 Å, -1.31 e", "2 O of a peroxide on 2 cations at 2.22 Å, -0.68 e"], "bottom": ["1 O on 2 cations at 2.00 Å, -1.25 e", "2 O on 3 cations at 2.12 Å, -1.31 e", "2 O of a peroxide on 2 cations at 2.22 Å, -0.68 e"]}, "cell_A": [[5.204, 0.0, 0.0], [0.0, 7.189, 0.0], [0.0, 0.0, 27.2]], "fractional_positions": {"O": "0.9786 0.5013 0.7432; 0.3160 0.0018 0.7375; 0.4510 0.6023 0.7371; 0.4504 0.3988 0.7370; 0.8376 0.0007 0.7326; 0.8030 0.2661 0.6679; 0.8026 0.7357 0.6675; 0.2982 0.7754 0.6614; 0.2965 0.2272 0.6609; 0.2189 0.5031 0.6060; 0.6918 0.0027 0.6034; 0.7219 0.4982 0.5972; 0.1770 0.9985 0.5872; 0.2967 0.2626 0.5356; 0.7952 0.7588 0.5334; 0.7916 0.2416 0.5324; 0.2940 0.7395 0.5315; 0.2044 0.0111 0.4686; 0.7065 0.5090 0.4677; 0.7032 0.9918 0.4667; 0.2013 0.4878 0.4644; 0.3214 0.7520 0.4128; 0.7764 0.2523 0.4029; 0.8065 0.7481 0.3966; 0.2794 0.2474 0.3941; 0.2021 0.5234 0.3392; 0.2006 0.9751 0.3387; 0.6961 0.0149 0.3326; 0.6956 0.4845 0.3322; 0.6612 0.7499 0.2674; 0.0482 0.3518 0.2631; 0.0476 0.1483 0.2630; 0.1828 0.7487 0.2625; 0.5200 0.2492 0.2568", "Zr": "0.0740 0.2410 0.7245; 0.0750 0.7613 0.7244; 0.5655 0.0010 0.6777; 0.5156 0.5008 0.6639; 0.0067 0.2494 0.5976; 0.0020 0.7509 0.5974; 0.4978 0.9991 0.5357; 0.5064 0.5026 0.5326; 0.9916 0.2477 0.4674; 0.0006 0.7514 0.4644; 0.4966 0.9995 0.4026; 0.4914 0.5010 0.4025; 0.9830 0.2498 0.3362; 0.9332 0.7495 0.3223; 0.4238 0.9893 0.2756; 0.4247 0.5096 0.2756"}}, "notes_on_the_results": {"doubts": ["Any faces with which it leaves its phase are passed over, so its faces needn't be those that it has at other thicknesses.", "No barrier towards the lower film was calculated, so this one may only rest on a shoulder on the way there.", "The bare film leaves this phase, so the energy of the change from it includes that, and is only rough. "]}, "run_times": ["a crystal's r²SCAN+rVV10 relaxation in VASP, with steps from PET-MAD, 10 runs (12 to 24 atoms): 274 to 1,537 s each on 16 vCPUs (AMD EPYC, Intel Xeon).", "a search of the faces with the learned potential PET-MAD, 5 runs (48 to 50 atoms): 190 to 466 s each on 16 vCPUs (AMD EPYC, Intel Xeon).", "a film's r²SCAN+rVV10 relaxation in VASP, with steps from PET-MAD, 13 runs (48 to 50 atoms): 254 to 2,239 s each on 16 vCPUs (AMD EPYC, Intel Xeon).", "relaxations with the learned potential PET-MAD, 3 runs (48 to 50 atoms): 38 to 116 s each on 8 vCPUs (AMD EPYC, Intel Xeon).", "a film's single points in VASP, in r²SCAN+rVV10, r²SCAN, PBEsol and the LDA, with Bader's charges by critic2, 2 runs (48 to 50 atoms): 534 to 654 s each on 16 vCPUs (AMD EPYC).", "a film's r²SCAN+rVV10 single point in VASP, as a triplet (50 atoms): 1,888 s on 16 vCPUs (AMD EPYC).", "a film's one-shot HSE06 single point in VASP, after one in r²SCAN+rVV10, 2 runs (48 to 50 atoms): 587 to 688 s each on 16 vCPUs (AMD EPYC, Intel Xeon).", "a film's HSE06 single point in VASP, after one in r²SCAN+rVV10, 2 runs (48 to 50 atoms): 3,158 to 3,438 s each on 32 vCPUs (AMD EPYC).", "a crystal's single points in VASP, in r²SCAN+rVV10, r²SCAN, PBEsol and the LDA, with Bader's charges by critic2 (12 atoms): 193 s on 8 vCPUs (AMD EPYC).", "a crystal's one-shot HSE06 single point in VASP, after one in r²SCAN+rVV10, 3 runs (12 atoms): 183 to 250 s each on 8 vCPUs (AMD EPYC).", "a crystal's HSE06 single point in VASP, after one in r²SCAN+rVV10, 3 runs (12 atoms): 925 to 1,148 s each on 32 vCPUs (AMD EPYC).", "a crystal's single points in VASP, in r²SCAN+rVV10, r²SCAN, PBEsol and the LDA, with Bader's charges by critic2, 2 runs (12 atoms): 155 to 179 s each on 16 vCPUs (AMD EPYC).", "a crystal's r²SCAN+rVV10 relaxation in VASP, with steps from PET-MAD, 2 runs (12 atoms): 330 to 446 s each on 8 vCPUs (Intel Xeon).", "a molecule's r²SCAN+rVV10 relaxation in VASP, with steps from PET-MAD, and its single points in the other functionals (2 atoms): 832 s on 16 vCPUs (AMD EPYC)."]}